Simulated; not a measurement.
{"formula": "C10H12CdN4O4", "space_group": "P-1", "property": "point defect", "of": {"defect": "Cl on O's site", "site": ["O", "2i", 0.133, 0.2934, 0.8931]}, "method": {"name": "r²SCAN+rVV10 supercell at one k-point, searched from several starting structures in PBEsol, corrected for its size, and set against HSE06's band edges", "program": "VASP 6.6.1, with our DFT code for the band edges and the permittivity, and pydefect 0.10.1 for the correction"}, "notes": ["Charges from +1 to −1 were calculated, in a supercell of 93 atoms whose images lie 9.7 Å apart. There, at one mean-value k-point, away from Γ, VASP relaxed twelve defect structures with PBEsol, and then, with r²SCAN+rVV10, the best at each charge that the defect held. A relaxation stops, often at its first step in the second functional, once it is predicted to gain under 4 meV more in the first or 8 meV in the second, and that gain is counted. One that runs out of steps may have up to 50 meV left. The size correction (after Kumagai and Oba) uses a static permittivity of 3.1 to 4.7 by axis. Of two sites it is on the one that is lowest at a charge of +1, by 0.14 eV in PBEsol. Its other charges were started only there, and on another site its levels may differ.", "Only the nearest neighbours are listed, so longer bonds may be left out.", "The remaining notes are on the crystal's structure and ground state.", "The gap in r²SCAN+rVV10 is typically 20 to 30% too narrow, by our tests."], "caution": "Some of these results are doubtful; see the notes after them.", "structure": {"cell": {"a": 5.011, "b": 6.731, "c": 10.36, "alpha": 74.21, "beta": 84.81, "gamma": 68.72}, "sites": [["Cd", "1a", 0, 0, 0], ["C", "2i", 0.0427, 0.0159, 0.4304], ["C", "2i", 0.0324, 0.0615, 0.669], ["C", "2i", 0.2157, 0.133, 0.3636], ["C", "2i", 0.3647, 0.319, 0.9058], ["C", "2i", 0.456, 0.4723, 0.7907], ["O", "2i", 0.133, 0.2934, 0.8931], ["O", "2i", 0.4786, 0.7725, 0.9891], ["N", "2i", 0.0842, 0.0047, 0.2141], ["N", "2i", 0.2334, 0.1225, 0.2355], ["H", "2i", 0.1632, 0.1607, 0.6626], ["H", "2i", 0.3289, 0.6403, 0.7959], ["H", "2i", 0.3246, 0.2211, 0.3983], ["H", "2i", 0.3483, 0.1813, 0.1542], ["H", "2i", 0.3183, 0.5534, 0.2013], ["H", "2i", 0.5922, 0.5469, 0.3049]], "relaxed_in": "r²SCAN+rVV10", "starting_structure": "a measured one from the Crystallography Open Database"}, "values": {"stable_charges": null, "transition_levels": null, "formation_energy_with_fermi_level_at_valence_band_top_eV": null, "formation_energy_with_fermi_level_in_mid_gap_eV": null}, "ground_state": {"method": "r²SCAN+rVV10", "program": "our DFT code", "energy_above_hull_meV_per_atom": 179, "magnetic_order": "none"}, "notes_on_the_results": {"notes": ["The band edges are HSE06's, by our DFT code, 4.9 eV apart. Aligned by the mean electrostatic potential, HSE06's valence-band top lies 0.38 eV below r²SCAN+rVV10's, and its conduction-band bottom 0.42 eV above r²SCAN+rVV10's, whose gap is 4.13 eV with the supercell's settings. Unless it is said below, a deep level stays put while those edges move, so its depth changes by that edge's shift.", "The defect's levels aren't settled, since at a charge of −1 the whole cell rearranged. Started from the same rearrangement, the perfect supercell gains nothing that matters in PBEsol, so the rearrangement is the defect's own, and reaches too far for this cell.", "The study goes on without counting those runs of the defect, so none of the numbers below is settled. As the Fermi level rises through the gap, the defect's charge goes from +1 to 0, then −1. (+1/0) lies 2.79 eV above the valence-band top and 2.15 eV below the conduction-band bottom. (0/−1) lies 3.56 eV above the valence-band top and 1.37 eV below the conduction-band bottom. A missing state could only deepen the donor level.", "At a charge of +1, it has 1 C at 1.77 Å, where O had 1 C at 1.26 Å, and lies 0.6 Å off the site, and 2 H atoms have moved 1.6 to 1.9 Å off their sites. At a charge of 0, with one unpaired electron and 63% of the atoms' spin on one C, it has 1 C at 1.93 Å, where O had 1 C at 1.26 Å, and lies 0.6 Å off the site, and 3 H atoms have moved 1.4 to 1.9 Å off their sites. At a charge of −1, it has 1 C at 1.86 Å, where O had 1 C at 1.26 Å, and lies 1.7 Å off the site, and one H atom has moved 2.5 Å off its site.", "Formation energy, not settled: 3.11 eV with the Fermi level in mid-gap (0.65 eV at the valence-band top and 2.06 eV at the conduction-band bottom), with chemical potentials, counted from the elements at 0 K, of −2.57 eV for Cl and −2.56 eV for O, in equilibrium with elemental C, solid CdO from the Materials Project, solid NH₃ from the Materials Project, solid NH₄CH₂O₂N from the Materials Project, solid Cd(OH)₂ from the Materials Project and solid Cd(NH₃)₂Cl₂ from the Materials Project. By these energies the crystal can't form from H₂, N₂ and O₂ at 1000 K and 1 bar (−0.71 eV for H, −1.03 eV for N and −1.10 eV for O), so, of the growths that its competing phases allow, the one that needs the least of those gases is taken, whether or not it is the best. These energies put the crystal 179 meV per atom above its competing phases of other formulas, so it is taken as level with them, which narrows the chemical potentials' range or fixes them.", "At a charge of 0 the defect can capture a hole from the valence-band top, which frees 2.79 eV. Its luminescence isn't settled, since its levels aren't, so these numbers are only for information. The atoms then move, by 3.7 amu^½ Å in mass-weighted distance, and give 1.56 eV to phonons, so the emission peaks at 1.22 eV. Of that relaxation, 0.25 eV is the correction for the cell's size, mostly for the ions' polarisation beyond it. The motion and its forces are only those within the cell. By the forces that set off that motion, the phonons' mean energy is 105 meV, and so the Huang–Rhys factor is 15. That makes the band 0.95 eV wide at half its height in the cold, and 0.97 eV at 300 K. The two states' parabolas cross 0.24 eV up, which is the classical barrier to capture without light. Any error in HSE06's gap passes into these energies.", "At a charge of −1 at least one starting structure didn't settle, or rearranged the whole cell, and is left out.", "These further numbers aren't settled. Another state at a charge of −1 isn't counted, since the whole cell rearranged. If it is counted, then by r²SCAN+rVV10's own states, at +1, 0 and −1, (0/−1) lies 1.72 eV below the conduction-band bottom.", "The remaining notes are on the crystal's structure and ground state.", "Its volume ends 7% smaller and its cell's b ends 7% shorter than in the measured structure from which it began. The calculation leaves out thermal and zero-point expansion."], "on_the_method": {"known_error": "Twenty donors' levels were 0.15 eV from measured ones on average, but the seven deeper than 0.1 eV were 0.4 off and the worst 1.4; formation energies were 0.5 eV off for Schottky and Frenkel pairs, nearly all in halides, and a like calculation of neutral oxygen vacancies was 0.8 eV off."}}, "run_times": {"this_property": ["Our DFT code, r²SCAN single point (31 atoms, 30 k-points): 12 s on 4 vCPUs (AMD EPYC).", "Our DFT code, r²SCAN single point (31 atoms, 144 k-points): 13 s on 16 vCPUs (AMD EPYC).", "Our DFT code, r²SCAN single point with band energies, 2 runs (31 atoms, 30 k-points): 7 s (bands at 29 k-points) and 16 s (bands at 129 k-points) on 16 vCPUs (AMD EPYC).", "Our DFT code, HSE06 single point with band energies (31 atoms, 24 k-points, bands at 1 k-point): 2.2 min on 16 vCPUs (Intel Xeon).", "Our DFT code, r²SCAN single point with band energies (31 atoms, 72 k-points, bands at 4 k-points): 10 s on 16 vCPUs (Intel Xeon).", "Our DFT code, r²SCAN DFPT Γ-point phonons, permittivity and Born charges with their ground state (31 atoms, 30 k-points, further k-points of its own for the field's response): 81 s on 16 vCPUs (Intel Xeon).", "pydefect, finite-size charge corrections, 17 runs: 2 to 4 s each on 4 vCPUs (AMD EPYC), summing to 39 s.", "Its runs, timed or not, include those on the perfect crystal, and any on an element, but not those behind its hull of competing phases."]}}